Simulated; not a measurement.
{"formula": "La2MoO6", "space_group": "I-42m", "property": "elastic stiffness", "method": {"name": "r²SCAN, from the stresses under strains of about 1% with the atoms relaxed, at 0 K", "program": "dft", "known_error": "In our tests of r²SCAN on semiconductors and insulators without moments, the bulk modulus was typically 6% from the measured one (167 crystals), and the shear modulus 4%, mostly too high (57)."}, "notes": ["The constants are the independent ones, in Voigt's notation, with x along a and y in the plane of a and b.", "The remaining notes are on the crystal's structure and ground state.", "A real form can lie above another if it is made at high pressure or temperature. DFT can also misrank two forms, as r²SCAN puts rutile above anatase, and hcp Co above bcc.", "In a wide-gap oxide of Ti, V, Nb, Ta, Mo or W, the gap in r²SCAN is typically 0 to 15% below the measured edge of absorption, by our tests."], "caution": "The crystal's structure or ground state is in some doubt; see the notes after the results.", "structure": {"cell": {"a": 4.288, "c": 16.214}, "sites": [["La", "4e", 0, 0, 0.3202], ["Mo", "2a", 0, 0, 0], ["O", "4d", 0, 0.5, 0.25], ["O", "8i", 0.231, 0.231, 0.0662]], "relaxed_in": "r²SCAN", "starting_structure": "a calculated one from the Materials Project"}, "values": {"bulk_modulus_GPa": null, "shear_modulus_GPa": null, "young_modulus_GPa": null, "poisson_ratio": null, "elastically_stable": false, "elastic_constants_GPa": {"C11": 126, "C12": 84.0, "C13": 92.5, "C33": 177, "C44": -28.5, "C66": 50.0}, "density_g_per_cm3": 5.23}, "ground_state": {"method": "r²SCAN", "program": "dft", "energy_above_hull_meV_per_atom": 84, "magnetic_order": "none"}, "notes_on_the_results": {"notes": ["The crystal is mechanically unstable, and has no moduli: the strain ε₄ lowers its energy.", "The remaining notes are on the crystal's structure and ground state.", "The crystal lies 84 meV per atom above another structure of this formula, one from the Materials Project in space group I4_1/acd."]}, "run_times": {"this_property": ["r²SCAN relaxation in a fixed cell for the elastic constants, 2 runs (9 atoms, 147 k-points, 8 steps): 19 to 51 s each on 16 vCPUs (AMD EPYC).", "r²SCAN relaxation in a fixed cell for the elastic constants, 3 runs (9 atoms, 147 k-points): from 35 s (3 steps) to 2.3 min (7 steps) on 4 vCPUs (Intel Xeon), summing to 5.1 min.", "Together these used 39 vCPU-minutes."]}}